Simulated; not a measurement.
{"formula": "Y6SnAs3S2", "space_group": "C2/m", "property": "plasma frequency and Fermi velocity", "method": {"name": "r²SCAN", "program": "The DFT code and BoltzTraP2 26.3.1", "known_error": "In our tests on 28 metals, its plasma frequencies missed the measured ones by 13% in the median and were mostly too high, most of all in the magnets Fe and FeSn, at 1.7 and 2.6 times the measured."}, "notes": ["BoltzTraP2 interpolated the bands from 614 irreducible k-points. The sums over the Fermi surface are at 300 K, without spin–orbit coupling. The plasma frequency is Drude's, unscreened. All electrons are taken to have one mean free path λ, which isn't calculated. Correlations that make electrons heavier are left out."], "values": {"plasma_frequency_eV": 3.2, "rms_fermi_velocity_1e5_m_per_s": 6.52, "resistivity_times_mean_free_path_1e-16_ohm_m2": 32.8, "lowest_plasma_frequency_eV": 2.87, "highest_plasma_frequency_eV": 3.56, "resistivity_times_mean_free_path_along_best_axis_1e-16_ohm_m2": 26.2, "resistivity_times_mean_free_path_along_worst_axis_1e-16_ohm_m2": 42.8}, "structure": {"cell": {"a": 17.901, "b": 4.088, "c": 8.259, "beta": 103.24}, "sites": [["Y", "4i", 0.1669, 0, 0.5854], ["Y", "4i", 0.1708, 0, 0.0839], ["Y", "4i", 0.4986, 0, 0.738], ["Sn", "2a", 0, 0, 0], ["As", "2c", 0, 0, 0.5], ["As", "4i", 0.333, 0, 0.1701], ["S", "4i", 0.3296, 0, 0.6594]], "relaxed_in": "r²SCAN", "starting_structure": "a calculated one from the Alexandria database"}, "ground_state": {"method": "r²SCAN", "program": "dft", "energy_above_hull_meV_per_atom": 44, "magnetic_order": "none"}, "notes_on_the_results": {"notes": ["The plasma frequency is 3.56 eV along b, 3.14 at 16° from the normal to the ab plane and 2.87 at 16° from a, with a root mean square of 3.20. On their own k-mesh, these sums have 0.23 states per eV and atom at the Fermi level.", "The resistivity times λ is 26.2 × 10⁻¹⁶ Ω m² along b, 33.5 at 4° from the normal to the ab plane and 42.8 at 4° from a, with a harmonic mean of 32.8."]}, "run_times": {"this_property": ["r²SCAN single point with band energies, 5 runs (12 atoms, 160 k-points): from 14 s (bands at 82 k-points) to 27 s (bands at 614 k-points) on 16 vCPUs (AMD EPYC), summing to 96 s.", "BoltzTraP2, band interpolation and Boltzmann transport, 3 runs (12 atoms, 4 bands): from 3 s (82 irreducible k-points) to 4 s (614 irreducible k-points) on 4 vCPUs (AMD EPYC), summing to 10 s.", "Together these used 26 vCPU-minutes."]}}